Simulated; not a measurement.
{"formula": "Pb2IrO6", "space_group": "Pnnm", "property": "magnetic ground state among collinear orders", "method": {"name": "r²SCAN", "program": "The DFT code, and the DFT code for spin–orbit coupling, in r²SCAN's locally collinear form", "known_error": "On oxides and halides that come out as metals without a U in our tests, it told rightly whether a magnet has a net moment or is an antiferromagnet in 25 of 44, and gave moments to 32 of 38 that have no magnetic order. Its competing phases and elements may have used any of our builds. Put on one zero, their energies agreed within 0.13 meV per atom in nine of ten, but about one magnetic run in fifty ended in another state."}, "notes": ["The moments are spins alone, and a site's is that within a sphere whose radius is about 0.4 of its atom's shortest bond. That holds only a third to three quarters of a 4d or 5d ion's spin.", "A label such as O2 counts that element's sites, in the structure's order.", "The values with spin–orbit coupling rest on a further run, with no atom moved and the spins started along c. All the others leave it out.", "Without a U, r²SCAN can turn an insulating oxide or halide with moments into a metal.", "The magnetic orders were compared without spin–orbit coupling, which is strong on Ir, and can change which is lowest.", "r²SCAN can give a metal moments that are too large, or that the real one lacks, and can choose the wrong order."], "caution": "Some of these results are doubtful; see the notes after them.", "values": {"magnetic_order": "antiferromagnetic", "kind_of_order_is_decided_in_this_method": false, "net_moment_μB_per_formula_unit": 0.0, "site_moments_μB": {"Ir": [0.5, -0.5], "O2": [0.08, -0.08]}, "with_spin_orbit": {"sizes_of_spin_moments_μB": {"Ir": 0.46}}, "without_it_on_the_same_k_points": {"sizes_of_spin_moments_μB": {"Ir": 0.51}}, "list_of_orders": [{"order": "the ground state's order (spins opposed in all of the Ir–Ir pairs at 5.05 Å, all at 5.68 Å and half at 5.86 Å)", "energy_meV_per_magnetic_atom": -1.4}, {"order": "spins opposed in all of the Ir–Ir pairs at 5.05 Å, none at 5.68 Å and half at 5.86 Å", "energy_meV_per_magnetic_atom": -0.9}, {"order": "spins opposed in none of the Ir–Ir pairs at 5.05 Å, all at 5.68 Å and half at 5.86 Å", "energy_meV_per_magnetic_atom": -0.7}, {"order": "spins opposed in none of the Ir–Ir pairs at 5.05 Å, none at 5.68 Å and half at 5.86 Å", "energy_meV_per_magnetic_atom": -0.2}, {"order": "parallel spins", "energy_meV_per_magnetic_atom": 0}]}, "structure": {"cell": {"a": 5.051, "b": 5.683, "c": 8.927}, "sites": [["Pb", "4e", 0, 0, 0.1906], ["Ir", "2c", 0, 0.5, 0], ["O", "4g", 0.197, 0.1999, 0], ["O", "8h", 0.2093, 0.6532, 0.1548]], "relaxed_in": "r²SCAN", "starting_structure": "a calculated one from the Alexandria database"}, "ground_state": {"method": "r²SCAN", "program": "The DFT code, and the DFT code for spin–orbit coupling, in r²SCAN's locally collinear form", "energy_above_hull_meV_per_atom": 31}, "notes_on_the_results": {"notes": ["By their coarse meshes of k-points, the list's energies can be several meV off.", "The magnetic order is undecided, since the lowest states are too close to rank with confidence. One of them has a net moment of 1.1 μB per formula unit, and the values are for another. Spins are opposed in all of the Ir–Ir pairs at 5.05 Å and in all at 5.68 Å. The spins form alternating (110) layers, 3.8 Å apart.", "This is the lowest state found from seven collinear starts. The list's distances and energies, per Ir, are from rougher runs with fewer k-points, on the structure relaxed from parallel spins. With the full k-points, and relaxed only where that promised a gain, this state lies 1.4 meV per Ir below parallel spins. Relaxing this order promised next to no gain, so its structure is the one to which the parallel start relaxed. The list leaves out further states, from +1.4 up.", "With spin–orbit coupling, Ir's spin density can point many ways within each atom, and r²SCAN has no unique form for that. The run with it takes the locally collinear form, which follows the spin's direction at each point. The gap and Ir's spin can depend strongly on that choice, and on the code. The projected form, which is the DFT code's default and takes only the spin along one axis, tends to give narrower gaps, and the multicollinear form wider ones. None is known to be the most accurate.", "The integral of the spin density's size, whatever its direction, is 1.11 μB per formula unit with the coupling and 1.22 without it."]}}